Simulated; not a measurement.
{"formula": "CsRbAs2P", "space_group": "Fmmm", "property": "electric field gradients and quadrupole couplings", "method": {"name": "r²SCAN+rVV10", "program": "dft", "known_error": "In our tests on 74 crystals, 83 quadrupole couplings of various elements lay typically 10% from the measured ones, and within 25% four times in five, though small ones can be far off."}, "notes": ["The gradients are for atoms at rest. Vzz is the tensor's principal value of largest size. A coupling is the size of eQVzz/h, for the isotope's tabulated quadrupole moment Q (Stone, IAEA, INDC(NDS)-0833, 2021)."], "caution": "Some of these results are doubtful; see the notes after them.", "structure": {"cell": {"a": 8.833, "b": 10.144, "c": 15.893}, "sites": [["Cs", "8f", 0.25, 0.25, 0.25], ["Rb", "8h", 0, 0.237, 0], ["As", "16n", 0.2247, 0, 0.4247], ["P", "8i", 0, 0, 0.355]], "relaxed_in": "r²SCAN+rVV10", "starting_structure": "a calculated one from the Open Quantum Materials Database"}, "values": {"sites": {"Cs": {"Vzz_1e21_V_per_m2": 6.32, "asymmetry": 0.3, "isotope": "133Cs", "quadrupole_coupling_size_MHz": 0.524, "highest_NQR_line_MHz": 0.111}, "Rb": {"Vzz_1e21_V_per_m2": 3.53, "asymmetry": 0.14, "isotope": "87Rb", "quadrupole_coupling_size_MHz": 11.4, "highest_NQR_line_MHz": 5.72}, "As": {"Vzz_1e21_V_per_m2": -19.7, "asymmetry": 0.63, "Vzz_axis": "along b", "isotope": "75As", "quadrupole_coupling_size_MHz": 148, "highest_NQR_line_MHz": 78.8}, "P": {"Vzz_1e21_V_per_m2": -7.15, "asymmetry": 0.88}}}, "ground_state": {"method": "r²SCAN+rVV10", "program": "dft", "energy_above_hull_meV_per_atom": 19, "magnetic_order": "none"}, "notes_on_the_results": {"notes": ["By Löwdin's projections, As's p orbital along the axis of Vzz holds 1.50 electrons, and the two across it 1.07 each on average. These counts move charge from anions to cations, so they compare only between sites with like neighbours, and to about 0.03 electron. In our tests such counts followed large changes of a gradient, but not always those of about 10%.", "Where the asymmetry is near 1, Vzz's sign and axis say little.", "The remaining notes are on the crystal's structure and ground state.", "At its size, the gap in r²SCAN+rVV10 is typically 20 to 40% too narrow, by our tests, and can be under half the real one."]}, "run_times": {"this_property": ["r²SCAN+rVV10 single point with electric field gradients (10 atoms, 128 k-points): 35 s on 4 vCPUs (Intel Xeon).", "r²SCAN+rVV10 single point (10 atoms, 128 k-points): 42 s on 4 vCPUs (Intel Xeon).", "Together these used 5.1 vCPU-minutes."]}}